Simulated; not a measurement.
{"formula": "VBO4", "space_group": "I-4", "property": "elastic stiffness", "method": {"name": "r²SCAN, from the stresses under strains of about 1% with the atoms relaxed, at 0 K", "program": "dft", "known_error": "In our tests of r²SCAN on semiconductors and insulators without moments, the bulk modulus was typically 6% from the measured one (167 crystals), and the shear modulus 4%, mostly too high (57)."}, "notes": ["The constants are the independent ones, in Voigt's notation, with x along a and y in the plane of a and b.", "The first three moduli are a polycrystal's, as Hill's means of Reuss's and Voigt's bounds, and they give the sound speeds and the Debye temperature. The hydrostatic bulk modulus is a single crystal's, in the limit of zero pressure. The minimum conductivity is Cahill's estimate of what vibrations alone would carry in the same solid fully disordered, at high temperature, and isn't the crystal's.", "An elastically stable crystal can still have unstable vibrations.", "The remaining notes are on the crystal's structure and ground state.", "In our tests on thirteen oxides of pentavalent V, the gap in r²SCAN was from 13% narrower than the measured one to 30% wider, and more often wider."], "caution": "Some of these results are doubtful; see the notes after them.", "values": {"bulk_modulus_GPa": 20.2, "shear_modulus_GPa": 24.5, "young_modulus_GPa": 52.3, "poisson_ratio": 0.07, "elastically_stable": true, "elastic_constants_GPa": {"C11": 68.2, "C12": -34.8, "C13": 12.1, "C33": 100, "C44": 13.6, "C66": 32.8, "C16": 1.1}, "density_g_per_cm3": 2.48, "hydrostatic_bulk_modulus_GPa": 16.4, "bulk_modulus_bounds_GPa": [16.4, 23.9], "shear_modulus_bounds_GPa": [20.5, 28.5], "universal_anisotropy_index": 2.4, "bulk_over_shear_modulus": 0.82, "young_moduli_along_x_y_z_GPa": [47.0, 47.0, 91.5], "linear_compressibilities_along_x_y_z_per_TPa": [28.8, 28.8, 3.01], "longitudinal_sound_speed_km_per_s": 4.61, "transverse_sound_speed_km_per_s": 3.14, "mean_sound_speed_km_per_s": 3.42, "debye_temperature_K": 423, "minimum_lattice_thermal_conductivity_W_per_m_K": 1.0}, "structure": {"cell": {"a": 4.823, "c": 7.226}, "sites": [["V", "2a", 0, 0, 0], ["B", "2c", 0, 0.5, 0.25], ["O", "8g", 0.0997, 0.2727, 0.1342]], "relaxed_in": "r²SCAN", "starting_structure": "a calculated one from the Materials Project"}, "ground_state": {"method": "r²SCAN", "program": "dft", "energy_above_hull_meV_per_atom": 17, "magnetic_order": "none"}, "notes_on_the_results": {"notes": ["The crystal is so anisotropic that its polycrystal's moduli are only a rough guide.", "The remaining notes are on the crystal's structure and ground state.", "Learned potentials relaxed some other structures of this formula and put them higher, and DFT didn't calculate them, so one may still be lower."]}, "run_times": {"this_property": ["r²SCAN relaxation in a fixed cell for the elastic constants, 5 runs (6 atoms, 6×6×6 k-mesh): from 7 s (1 step) to 60 s (5 steps) on 4 vCPUs, summing to 1.9 min."]}}